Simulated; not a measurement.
{"formula": "YNi2B2C", "space_group": "I4/mmm", "property": "sound speeds, the Debye temperature, and rough estimates of the thermal conductivity", "method": {"name": "Christoffel's equation for sound, starting from the crystal as relaxed in PBEsol", "program": "dft", "run_in": "PBEsol", "by_quantity": ["Debye temperature, longitudinal speed of sound, transverse speed of sound: PBEsol, from the elastic constants"], "in_general": "The elastic constants, from strained cells in the ground state's own method, give the speeds and the Debye temperature. Cahill's model gives the conductivity of a glass, and Slack's formula a rough one for the crystal, with no scattering calculated and the anharmonicity guessed from Poisson's ratio. In our test on 51 measured crystals, with r²SCAN's elastic constants, Slack's was typically off by a factor of 2.6, either way. The ground state's own program gives the stresses. Our own scripts fit the elastic constants to them, and apply the published formulas."}, "values": {"longitudinal_sound_speed_of_a_polycrystal_in_km/s": 6.98, "shear_sound_speed_of_a_polycrystal_in_km/s": 3.56, "Debye_mean_of_the_sound_speeds_in_km/s": 3.95, "highest_sound_speed_in_any_direction_in_km/s": 7.63, "lowest_sound_speed_in_any_direction_in_km/s": 3.2, "acoustic_impedance_of_a_polycrystal_in_MRayl": 43.9, "Debye_temperature_from_the_elastic_constants_in_K": 536, "least_lattice_thermal_conductivity_at_300_K_by_Cahill's_model_in_W/(m_K)": 1.3, "lattice_thermal_conductivity_at_300_K_by_Slack's_formula_in_W/(m_K)": null}, "structure": {"cell": {"a": 3.503, "c": 10.319}, "sites": [["Y", "2a", 0, 0, 0], ["Ni", "4d", 0, 0.5, 0.25], ["B", "4e", 0, 0, 0.3553], ["C", "2b", 0, 0, 0.5]], "relaxed_in": "PBEsol", "starting_structure": "a calculated one from the Materials Project"}, "notes_on_the_results": {"notes": ["Sound, from the elastic constants by the DFT code's PBEsol: in a polycrystal 6.98 km/s lengthwise and 3.56 in shear, from a bulk modulus of 200 GPa, a shear modulus of 79.7 GPa and a density of 6.29 g/cm³. Its acoustic impedance is 43.9 MRayl.", "The three waves' speeds in km/s are 6.94, 4.70 and 3.20 along a; 6.78, 3.20 and 3.20 along c. Over all directions they range from 3.20 to 7.63.", "Debye temperature: 536 K, from a mean speed of 3.95 km/s, which is over the single crystal's directions and weights the slowest waves most.", "Cahill's model gives 1.30 W/(m K) at 300 K for the conductivity that its lattice would have as a glass, which is roughly the least that it could have.", "In PBEsol it is a metal, whose electrons carry and scatter heat, so Slack's estimate is left out."]}, "run_times": {"this_calculation": ["PBEsol relaxation in a fixed cell for the elastic constants, 4 runs (6 atoms, 19×19×19 k-mesh, 4 steps): 30 to 69 s each on 16 vCPUs, summing to 3.2 min."]}}